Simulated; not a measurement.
{"formula": "CuScS2", "space_group": "C2/m", "property": "electronic permittivity and Born charges", "method": {"name": "HSE06 perturbation theory, with the ions held, on the structure from r²SCAN", "program": "dft", "known_error": "In our tests of HSE06 on 19 crystals without moments, the electronic permittivity was typically 2% from the measured one, and at worst 35% too low."}, "notes": ["The indices and the reflectance, at normal incidence, hold well below the gap and above the vibrations, and the polarisability is by Clausius and Mossotti's relation. A single permittivity is a mean over directions, and the single index and the reflectance follow from the mean electronic permittivity. The principal indices are listed lowest first, and the birefringence is their spread.", "Tensors have x along a and y in the plane of a and b, and a Born tensor is that of the atom at its site's listed position, with a row for each direction of the field. An element's sites are numbered in the structure's order.", "The structure's stability wasn't tested in HSE06.", "The remaining notes are on the crystal's structure and ground state.", "r²SCAN puts Cu's and Ag's filled d levels too high, so such a compound's gap is typically 0.6 to 1.1 eV too narrow, and can close."], "caution": "Some of these results are doubtful; see the notes after them.", "values": {"electronic_permittivity": 7.49, "refractive_index": 2.74, "principal_refractive_indices": [2.683, 2.748, 2.777], "birefringence": 0.094, "reflectance_below_the_gap": 0.216, "electronic_polarisability_Å3_per_formula_unit": 11.9, "electronic_permittivity_tensor": [[7.54, 0, -0.07], [0, 7.71, 0], [-0.07, 0, 7.21]], "born_charges_e": [{"site": "Cu", "mean": 0.67, "tensor": [[0.66, 0, 0.08], [0, 0.65, 0], [0.07, 0, 0.69]]}, {"site": "Sc", "mean": 3.79, "tensor": [[3.18, 0, -0.62], [0, 4.31, 0], [-0.67, 0, 3.88]]}, {"site": "S1", "mean": -2.3, "tensor": [[-1.93, 0, 0.22], [0, -2.21, 0], [0.05, 0, -2.76]]}, {"site": "S2", "mean": -2.16, "tensor": [[-1.91, 0, 0.32], [0, -2.76, 0], [0.55, 0, -1.81]]}]}, "structure": {"cell": {"a": 13.703, "b": 3.73, "c": 6.441, "beta": 118.02}, "sites": [["Cu", "4i", 0.0573, 0, 0.3806], ["Sc", "4i", 0.2522, 0, 0.2557], ["S", "4i", 0.1316, 0, 0.7979], ["S", "4i", 0.3713, 0, 0.7061]], "relaxed_in": "r²SCAN", "starting_structure": "a guess, made by putting other elements into another crystal's structure, and relaxing or resizing it with learned potentials"}, "ground_state": {"method": "r²SCAN", "program": "dft", "energy_above_hull_meV_per_atom": 0, "magnetic_order": "none"}, "notes_on_the_results": {"notes": ["Where the gap without exact exchange is narrow or closed, as it is here, HSE06's electronic permittivity can be far off."]}, "run_times": {"this_property": ["HSE06 single point (8 atoms, 60 k-points): 9 s on 16 vCPUs (AMD EPYC).", "HSE06 DFPT permittivity and Born charges with their ground state (8 atoms, 60 k-points, further k-points of its own for the field's response): 86 s on 16 vCPUs (Intel Xeon).", "Together these used 25 vCPU-minutes."]}}